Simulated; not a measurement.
{"film": "amorphous In–Zn oxide (In:Zn = 1:5)", "defect": "an oxygen vacancy", "method": "Plane-wave PAW DFT in VASP 6.6.1, with the potentials In_d, Ga_d_GW, Zn, O and H, at 450 eV, in a periodic amorphous cell of about 72 metal atoms, made self-consistent at the one k-point (¼, ¼, ¼). Each run begins with a rough one in PBEsol, which in a charged cell gives a BRMIX warning, as it starts from neutral atoms. Every run is a single point at a structure that r²SCAN relaxed in our DFT code, in a cell that a learned potential had quenched. A defect's structure is a minimum from a search about one site. It needn't be the lowest there, nor its charge the stable one. The cell has one defect for about 100 O, and a uniform background cancels any charge. Its O are matched to the perfect film's by the least movement, which also names any vacant site, and a distance from the defect is from the nearest of that site and its H. r²SCAN and LAK are meta-GGAs, and HSE06 is a screened hybrid. A quadrupole coupling, as NMR sees it, is C_Q = eQV_zz/h, where V_zz is the largest principal value in size of the electric field gradient at the nucleus, with the atoms at rest and no spin. η is that tensor's asymmetry, from 0 to 1, and near 1 the sign of C_Q means little. Q is 2.85783 for ²H, −25.58 for ¹⁷O, 772 for ¹¹⁵In, 107 for ⁷¹Ga and 122 for ⁶⁷Zn, in mb (Pyykkö, Mol. Phys. 116, 1328, 2018), the last good to 8%. The cores are frozen, so their polarisation is left out. The atoms described are any H, any hydroxyl's O, the nearest metal to any H on metal and, where electrons are trapped, the nearby metal or pair of metals whose spheres gain most s electrons in r²SCAN. Beside an H, those must also match the metals that hold the electrons in our DFT code. If that leaves no O or no metal, the most changed one is added, which is that within 4 Å whose 1s level the defect moves most, up or down. In, Ga and Zn count as bonded to O within 2.65, 2.35 and 2.5 Å, and to H within 2.45, 2.2 and 2.25, and H to O within 1.3.", "film's_making": "The film is modelled by 6 cubic, periodic and stoichiometric cells of 150 atoms, with no surface and no hydrogen of their own. A learned potential cooled each from a melt, at 30 K/ps from 1,900 to 700 K, at no pressure. Most compositions were cooled more slowly, but those like this one then tend to crystallise. 2 more of this film's cells were dropped for beginning to crystallise. r²SCAN relaxed the cells to zero pressure, though a cube keeps a shear stress of about 1 GPa, and aged them: it put a vacancy (neutral, and +2) or a proton at each O, or a hydride beside each metal atom, relaxed, undid that and relaxed again, and kept any form that was over 0.04 eV lower with no O–O or metal–metal bond. A wider search can still find lower ones. A sputtered or ALD film isn't made so, and its structure may differ.", "known_errors": "Against PySCF's r²SCAN with all electrons in 11 small molecules, the gradients at In, Ga and Zn were on average 10 to 12% too small with the usual potentials, and 2 to 4% with semicore ones, which free the next s and p shells. With either they were about 4% too small at O, and 3% too large at H. In four cells of amorphous InGaZnO₄, semicore potentials raised In's by 10%, Ga's by 9% and Zn's by 4%. No value here is corrected for that. In five defects' cells with the usual potentials, a cutoff of 600 eV or four k-points moved an element's in r²SCAN by under 1% on average. No larger cell was tried, and no second code has repeated a film.", "lab_check": "Against seven measured couplings of Zn, Ga and O in crystalline oxides and hydroxides, r²SCAN's median miss was 20%, which misses our bar of 15%, LAK's 20% and HSE06's 18%. r²SCAN's were 20 to 26% too small at three Ga, 43% at the one Zn, and up to 17% too large at three O. With semicore potentials, which we tried afterwards, its median miss was 18%. We found none at In or H, or in a film.", "series": "Quadrupole couplings: oxygen vacancies in amorphous In–Zn oxide (In:Zn = 1:5)", "cell": {"name": "cell 5, site 104", "atoms_with_no_defect": "In12 Zn60 O78", "side_Å": 12.18, "film's_density_g/cm³": 5.92}, "charge": "0", "metals_about_the_vacant_site_in_the_perfect_film": "In2Zn2", "atoms_within_4_Å_of_the_defect_or_described_below,_by_their_numbers_in_this_cell,_xyz_in_Å": "the vacant site: 0.00 0.00 0.00; Zn 16: 0.64 -0.76 1.33; In 8: 0.74 1.79 -0.04; In 10: -2.26 0.31 0.22; Zn 60: -0.20 0.19 -2.30; O 114: -1.77 -0.71 -1.58; O 92: -1.61 2.32 0.32; Zn 37: 2.65 -0.90 -0.54; O 90: 1.80 -0.31 -2.21; O 80: 0.14 -2.71 1.11; In 0: -1.15 -2.65 -0.55; O 134: 2.59 -0.65 1.44; O 118: -0.17 2.15 -2.16; O 117: -0.38 -0.76 3.02; O 72: 0.81 2.32 2.03; O 85: -2.57 -1.88 0.78; Zn 55: -0.08 1.21 3.34; O 141: 2.76 2.09 -0.87; O 96: -2.93 0.53 2.22; O 110: 2.49 -2.91 -0.68; O 125: -0.48 -3.01 -2.50", "about_this_form": ["In r²SCAN this form's highest filled level lies over the conduction edge or within 0.3 eV of it, so in a larger cell the band may take its electrons."], "nuclei": [{"nucleus": "¹⁷O of atom 114", "is": "the most changed O within 4 Å", "neighbours_(and_how_many_O_each_metal_has)": "Zn at 1.95 Å (4 O), Zn at 1.98 Å (4 O), In at 2.13 Å (5 O), In at 2.28 Å (5 O)", "from_the_defect_Å": 2.48, "in_the_perfect_film": "Zn at 1.91 Å (4 O), Zn at 1.99 Å (5 O), In at 2.16 Å (6 O), In at 2.28 Å (5 O)", "moved_from_there_Å": 0.17, "in_the_perfect_film_in_r²SCAN": {"C_Q_MHz": -1.63, "η": 0.73}, "C_Q_MHz": {"r²SCAN": -1.8, "LAK": -1.69, "HSE06": -1.73}, "η": {"r²SCAN": 0.07, "LAK": 0.09, "HSE06": 0.09}}, {"nucleus": "¹¹⁵In of atom 8", "is": "a metal with a share of the trapped electrons", "neighbours": "O at 2.14, 2.20, 2.33, 2.37 and 2.43 Å; nearest metal Zn at 2.90 Å", "from_the_defect_Å": 1.94, "in_the_perfect_film": "O at 2.11, 2.13, 2.14, 2.23, 2.24 and 2.44 Å; nearest metal Zn at 2.97 Å", "moved_from_there_Å": 0.2, "s_electrons_gained_in_r²SCAN": 0.09, "in_the_perfect_film_in_r²SCAN": {"C_Q_MHz": 117, "η": 0.2}, "C_Q_MHz": {"r²SCAN": 121, "LAK": 127, "HSE06": 134}, "η": {"r²SCAN": 0.35, "LAK": 0.13, "HSE06": 0.18}}], "other_atoms_within_4_Å": {"columns": "the atom (and its neighbours), its distance from the defect in Å, C_Q in MHz in the perfect film in r²SCAN, the same here in r²SCAN, LAK and HSE06, and η here in r²SCAN", "rows": ["Zn 16 (3 O, was 4 O) 1.67 -15.5 -15.6 -15.1 -15.8 0.34", "In 10 (5 O, was 6 O) 2.29 165 145 143 155 0.84", "Zn 60 (4 O, was 5 O) 2.31 13.5 13.8 14.0 14.0 0.30", "O 92 (In3Zn) 2.84 2.69 2.75 2.56 2.89 0.88", "Zn 37 (4 O) 2.85 -18.9 -16.0 -16.4 -16.9 0.40", "O 90 (Zn4) 2.86 -2.17 2.06 1.98 -2.11 0.96", "O 80 (InZn3) 2.93 1.96 -1.89 -1.83 -1.92 0.82", "In 0 (5 O) 2.94 335 291 287 306 0.70", "O 134 (Zn4) 3.04 5.09 5.28 4.91 5.45 0.33", "O 118 (In2Zn2) 3.05 2.66 3.21 2.93 3.34 0.65", "O 117 (Zn4) 3.14 3.42 4.11 3.91 4.15 0.85", "O 72 (InZn3) 3.19 -2.48 -2.21 -2.11 -2.31 0.78", "O 85 (In2Zn2) 3.28 -2.86 -2.79 -2.61 -2.93 0.35", "Zn 55 (4 O) 3.56 18.7 18.6 19.0 19.0 0.78", "O 141 (InZn3, was InZn2) 3.57 3.92 3.23 3.14 3.35 0.29", "O 96 (In2Zn2) 3.71 -2.56 -2.63 -2.51 -2.67 0.46", "O 110 (Zn4) 3.89 -1.88 -2.04 -1.96 -2.09 0.77", "O 125 (InZn3) 3.95 3.06 3.07 3.01 3.14 0.86"]}, "run_times": ["r²SCAN ground state, with core levels and field gradients, in VASP, 2 runs (149 to 150 atoms): 293 to 380 s each on 16 vCPUs (Intel Xeon).", "LAK ground state, with core levels and field gradients, in VASP (149 atoms): 388 s on 16 vCPUs (Intel Xeon).", "HSE06 ground state, with core levels and field gradients, in VASP (149 atoms): 3,339 s on 16 vCPUs (Intel Xeon)."]}